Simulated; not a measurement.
{"formula": "IrSi3", "space_group": "P6_3mc", "property": "sound speeds, the Debye temperature, and rough estimates of the thermal conductivity", "method": {"name": "Christoffel's equation for sound, starting from the crystal as relaxed in PBE+D3", "program": "dft", "in_general": "The elastic constants, from strained cells in the ground state's own method, give the speeds and the Debye temperature. Cahill's model gives the conductivity of a glass, and Slack's formula a rough one for the crystal, with no scattering calculated and the anharmonicity guessed from Poisson's ratio. In our test on 51 measured crystals, with r²SCAN's elastic constants, Slack's was typically off by a factor of 2.6, either way. The ground state's own program gives the stresses. Our own scripts fit the elastic constants to them, and apply the published formulas."}, "caution": "Some of these results are doubtful; see the notes after them.", "values": {"longitudinal_sound_speed_of_a_polycrystal_in_km/s": null, "shear_sound_speed_of_a_polycrystal_in_km/s": null, "Debye_mean_of_the_sound_speeds_in_km/s": null, "highest_sound_speed_in_any_direction_in_km/s": null, "lowest_sound_speed_in_any_direction_in_km/s": null, "acoustic_impedance_of_a_polycrystal_in_MRayl": null, "Debye_temperature_from_the_elastic_constants_in_K": null, "least_lattice_thermal_conductivity_at_300_K_by_Cahill's_model_in_W/(m_K)": null, "lattice_thermal_conductivity_at_300_K_by_Slack's_formula_in_W/(m_K)": null}, "structure": {"cell": {"a": 4.733, "c": 6.269}, "sites": [["Ir", "2b", "1/3", "2/3", 0], ["Si", "6c", 0.1671, 0.8329, 0.3327]], "relaxed_in": "PBE+D3", "starting_structure": "a calculated one from the Materials Project"}, "notes_on_the_results": {"notes": ["Sound, from the elastic constants by the DFT code's PBE+D3: there are no speeds to give.", "Stiffness: a strain of about 2% moves atoms by up to 0.17 Å, which gains up to 9 meV per atom, so the crystal is unstable or nearly so, and there are no reliable elastic constants.", "A linear fit to the stresses all the same gives, in GPa, C₁₁ = 70.1, C₁₂ = 359, C₁₃ = 50.4, C₃₃ = 178, C₄₄ = 20.8 (atoms relaxed under strains of about 2%, x along a and y in the plane of a and b). By those the crystal would be mechanically unstable. These numbers may be far off, and don't count as results."]}, "run_times": {"this_calculation": ["PBE+D3 relaxation in a fixed cell for the elastic constants, 4 runs (8 atoms, 2,156 k-points): from 23 s (5 steps) to 2.0 min (12 steps) on 16 vCPUs, summing to 4.4 min.", "PBE+D3 single point for the elastic constants (8 atoms, 2,156 k-points): 8 s on 4 vCPUs (AMD EPYC).", "Together these used 71 vCPU-minutes."]}}